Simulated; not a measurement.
{"formula": "SmBi2O4Br", "space_group": "P4/mmm", "property": "orbital make-up of the electronic states", "method": {"name": "r²SCAN, with Löwdin's projections of the states", "program": "our DFT code", "known_error": "In our tests on 61 crystals, our DFT code and VASP agreed within 0.05 eV on a centre and 1 point on a share nine times in ten, but another choice of orbitals often changes a share by 10 to 60% of itself, and typically moves a centre by 0.1 eV, or by 0.3 for an early metal's d and 0.7 for a metal's p."}, "notes": ["Our DFT code projects the states on free atoms' orbitals, made orthogonal by Löwdin's method, and our own script averages over energy, so counts and shares are approximate.", "A shell's centre is the mean energy of the middle 80% of its filled states, over all its element's atoms, and its marks are the means around their 10% and 90% points. Its count includes its share of the bonds, so a formally empty shell has one too.", "What a shell has below the lowest energy that is counted, as in the 2s bands of N, O and F, is left out, so its count can be short.", "Energies are from the valence-band top, and states are counted down to −12 eV, or −17 for Bi 6s. A shell may have gaps between its marks, so its centre is a mean and needn't be a level. Weight in a distant band can pull a mark far out, and the centre too.", "The shares of the highest filled and the lowest empty state are means over any states that are degenerate with them. Those within 0.3 eV can differ, since a flatter band nearby can outweigh that state.", "The rest of the states lies in shells that aren't named, such as most elements' outer s, or in no orbital, as between the atoms. Most metals' empty p shells aren't projected on, so their neighbours' counts and shares take in part of that weight.", "The d shell of Sm is wide enough to take in part of the neighbours' states, so its weight in the filled states can be too high.", "These states are calculated without spin–orbit coupling, which would split Bi 6p and Br 4p.", "The remaining notes are on the crystal's structure and ground state.", "Sm is calculated as trivalent, with its 4f electrons held in the core, so their moment and levels are left out. Its PAW file is pslibrary's, regenerated with an added f projector that was set by agreement with VASP.", "Sm's empty 4f level may really lie below the conduction band, and narrow the gap.", "The gap in r²SCAN is typically 20 to 30% too narrow, by our tests.", "With spin–orbit coupling a gap in r²SCAN is usually too narrow, so it needn't be nearer the real one than the gap without.", "The ground state's values with spin–orbit coupling are our DFT code's without it, plus the changes that VASP finds in r²SCAN, since our DFT code can't add it with our PAW files that hold 4f electrons in the core."], "caution": "The crystal's structure or ground state is in some doubt; see the notes after the results.", "structure": {"cell": {"a": 3.919, "c": 9.304}, "sites": [["Sm", "1a", 0, 0, 0], ["Bi", "2h", 0.5, 0.5, 0.2703], ["O", "4i", 0, 0.5, 0.1538], ["Br", "1b", 0, 0, 0.5]], "relaxed_in": "r²SCAN", "starting_structure": "a measured one from the Crystallography Open Database"}, "values": {"filled_shells": {"Sm 5d": {"electrons_per_atom": 1.1, "centre_eV": -2.88, "lower_mark_eV": -4.6, "upper_mark_eV": -1.2}, "Bi 6s": {"electrons_per_atom": 1.7, "centre_eV": -8.35, "lower_mark_eV": -10.1, "upper_mark_eV": -1.3}, "Bi 6p": {"electrons_per_atom": 1.4, "centre_eV": -3.39, "lower_mark_eV": -4.5, "upper_mark_eV": -1.3}, "O 2p": {"electrons_per_atom": 5.0, "centre_eV": -2.26, "lower_mark_eV": -4.7, "upper_mark_eV": -0.8}, "Br 4p": {"electrons_per_atom": 5.6, "centre_eV": -1.61, "lower_mark_eV": -3.4, "upper_mark_eV": -0.8}}, "shares_within_0.3_eV_of_the_valence_band_top_percent": {"O 2p": 53, "Br 4p": 25, "Bi 6s": 13, "Bi 6p": 6, "Sm 5d": 1, "the rest": 1}, "shares_within_0.3_eV_of_the_conduction_band_bottom_percent": {"Bi 6p": 75, "O 2p": 3, "Bi 6s": 3, "Sm 5d": 2, "Br 4p": 2, "the rest": 15}, "shares_of_the_highest_filled_state_percent": {"O 2p": 50, "Br 4p": 26, "Bi 6s": 15, "Bi 6p": 8, "Sm 5d": 1, "the rest": 1}, "shares_of_the_lowest_empty_state_percent": {"Bi 6p": 78, "Bi 6s": 3, "Sm 5d": 2, "O 2p": 1, "the rest": 15}}, "ground_state": {"method": "r²SCAN", "program": "our DFT code", "energy_above_hull_meV_per_atom": 0, "magnetic_order_without_4f_moments": "none"}, "notes_on_the_results": {"notes": ["The remaining notes are on the crystal's structure and ground state.", "The ground state's band edges weren't searched for again with spin–orbit coupling, so its gap with that may be too wide."]}, "run_times": {"this_property": ["Our DFT code, r²SCAN single point with density of states (8 atoms, 147 k-points, 1,176-point k-mesh for the density of states): 8 s on 16 vCPUs (AMD EPYC)."]}}